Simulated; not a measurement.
{"material": "amorphous Nb₆₀Ti₁₉Hf₁₃Zr₈ oxide", "family": "optical oxide films and glasses", "design": {"base": "Nb", "second": "Hf", "second_percent": 13, "third": "Ti", "third_percent": 19, "fourth": "Zr", "fourth_percent": 8}, "nominal_atomic_percent": {"Hf": 3.94, "Nb": 18.18, "O": 69.7, "Ti": 5.76, "Zr": 2.42}, "method": "One cell of this glass, which learned potentials quenched from the melt and DFT then relaxed. One cell's values scatter about the glass's. Springs kept the hot anions from pairing. So fast a quench leaves more disorder than a real glass has, and the composition may really crystallise or unmix. VASP then calculated the cells in r²SCAN+rVV10 at one k-point, without spin. A learned potential proposes how the ions follow a strain or a field, and directions in which it slides are pinned. That can leave one cell's modulus a fifth too high. The moduli are Voigt's averages, an upper bound. Neighbours are counted within 1.32 times the cation's usual distance to its three nearest anions, and their means are over the cations. The mean bond length averages each kind of bond's median. The formation energy is from the elements' crystals and molecules, with no correction. The electrons' responses are plain r²SCAN's. The spectrum is of independent electrons on a finer mesh, with the empty bands raised by HSE06's shift. Tauc's line is fitted where α is 30,000 to 200,000 per cm, and no gap is given where it ends well below the cells' lowest transitions. The index is at 633 nm, from ε∞ in a finite field, with that spectrum's dispersion.", "check_against_measurements": {"summary": "Against measurements on dense films and bulk glasses of oxides and oxynitrides, this method's mean error, and its root-mean-square error in a change, were: density 1% low and 5% (45 cases); Young's modulus 18% low and 21% (29 cases); index 1% high and 3% (34 cases); dielectric constant κ 3% low and 37% (76 cases); Tauc gap 13% low and 23% (31 cases, and 1 with no value). Over amorphous materials of all sorts, they were 1% high and 2% for 50 bond lengths, and 1% high and 13% for 53 coordination numbers. No formation energy or thermal conductivity was compared.", "properties": {"density": {"bar": "met", "least_change_taken_as_resolved": "12%"}, "Young's modulus": {"bar": "missed, with an error in a change of 21% (23% among films), against a bar of 11% and 64% for predicting no change", "least_change_taken_as_resolved": "26%"}, "refractive index": {"bar": "missed, with an error in a change of 4.1% among films, against a bar of 3.5% and 19% for predicting no change", "least_change_taken_as_resolved": "7%"}, "dielectric constant κ": {"bar": "missed, with an error in a change of 37% (45% among films), against a bar of 15% and 90% for predicting no change", "least_change_taken_as_resolved": "57%"}, "Tauc gap": {"bar": "missed, with an error in a change of 23%, against a bar of 9% and 39% for predicting no change", "least_change_taken_as_resolved": "26%"}, "mean bond length": {"bar": "missed, with an error in a change of 2.7% among films, against a bar of 2% and 22% for predicting no change", "least_change_taken_as_resolved": "4%"}, "mean coordination number": {"bar": "missed, with an error in a change of 13% (15% among films), against a bar of 10% and 69% for predicting no change", "least_change_taken_as_resolved": "17%"}}}, "atoms_in_the_cell": {"Hf": 4, "Nb": 18, "O": 69, "Ti": 5, "Zr": 3}, "density_g_per_cm3": 4.786, "youngs_modulus_gpa": 77.876, "mean_coordination": 5.633, "mean_bond_length_angstrom": 1.98, "formation_energy_ev_per_atom": -3.092, "bulk_modulus_gpa": 56.725, "shear_modulus_gpa": 30.631, "failures": [], "structure_from_the_learned_potential": {"cubic_cell_side_angstrom": 11.139, "positions_angstrom": {"Hf": [[10.158, 0.627, 6.502], [2.191, 4.657, 1.676], [8.628, 5.888, 1.024], [0.759, 0.036, 10.079]], "Nb": [[10.685, 5.579, 4.158], [4.29, 0.912, 9.825], [5.342, 4.726, 2.198], [2.146, 10.677, 2.507], [4.603, 2.87, 4.735], [3.597, 4.205, 7.862], [8.295, 10.925, 9.561], [7.287, 5.7, 4.748], [8.682, 0.258, 3.055], [1.194, 8.943, 5.301], [9.439, 4.281, 7.352], [10.935, 2.548, 1.201], [4.021, 5.742, 10.603], [2.672, 8.241, 8.657], [6.979, 8.844, 2.503], [2.322, 0.857, 6.802], [5.267, 8.11, 5.767], [0.484, 5.585, 10.086]], "O": [[8.129, 1.594, 10.235], [6.994, 7.087, 9.926], [8.483, 5.824, 8.058], [2.003, 9.669, 9.474], [4.465, 8.52, 7.516], [7.679, 1.465, 1.818], [11.124, 1.817, 10.716], [4.311, 2.947, 2.803], [2.54, 3.898, 4.574], [5.142, 5.23, 8.994], [6.493, 0.73, 8.274], [2.564, 1.159, 10.189], [4.824, 2.677, 9.112], [1.466, 2.785, 2.169], [9.287, 3.546, 1.172], [2.651, 4.747, 9.383], [7.692, 4.622, 10.758], [3.681, 7.771, 4.877], [4.073, 7.598, 9.998], [5.226, 1.019, 0.25], [1.332, 10.675, 0.845], [10.137, 6.347, 10.83], [8.991, 10.892, 7.784], [6.421, 7.849, 3.996], [10.921, 3.645, 3.952], [1.244, 5.69, 3.128], [5.425, 4.724, 4.28], [9.572, 2.434, 7.168], [2.545, 2.763, 7.492], [2.257, 6.152, 0.26], [8.951, 6.521, 4.61], [8.914, 9.605, 2.817], [6.288, 6.598, 6.208], [0.823, 6.974, 5.041], [7.954, 4.339, 5.698], [5.127, 3.343, 6.62], [6.978, 9.436, 8.66], [3.93, 0.383, 7.742], [9.951, 5.776, 2.455], [7.205, 5.339, 2.676], [7.42, 10.079, 11.043], [1.332, 7.014, 9.134], [3.878, 4.178, 0.657], [7.464, 3.609, 8.315], [0.603, 4.288, 0.394], [3.923, 0.04, 2.474], [5.432, 6.055, 0.747], [1.687, 9.078, 3.418], [3.214, 5.504, 6.608], [0.709, 1.72, 5.772], [5.963, 9.842, 5.989], [6.707, 10.73, 3.01], [10.183, 1.085, 2.141], [5.504, 8.872, 1.392], [1.868, 8.31, 6.989], [3.286, 1.622, 5.203], [0.776, 0.409, 7.936], [3.686, 5.684, 2.771], [9.037, 0.721, 4.791], [4.755, 10.149, 9.651], [6.185, 3.234, 1.28], [2.36, 10.438, 5.747], [10.531, 4.995, 6.075], [10.838, 9.871, 5.633], [7.905, 7.678, 1.338], [1.302, 0.758, 3.522], [10.8, 4.524, 8.788], [5.975, 1.775, 4.325], [10.003, 10.516, 10.163]], "Ti": [[7.11, 5.489, 9.179], [5.607, 10.202, 7.793], [7.779, 2.786, 0.412], [6.2, 2.499, 7.906], [1.264, 2.567, 4.237]], "Zr": [[5.581, 1.274, 2.242], [2.708, 5.972, 4.594], [6.024, 8.709, 10.552]]}}, "structure_relaxed_by_dft": {"cubic_cell_side_angstrom": 11.157, "positions_angstrom": {"Hf": [[10.159, 0.634, 6.516], [2.213, 4.642, 1.702], [8.647, 5.883, 1.028], [0.767, 0.043, 10.087]], "Nb": [[10.719, 5.568, 4.154], [4.323, 0.914, 9.819], [5.354, 4.744, 2.206], [2.142, 10.678, 2.502], [4.584, 2.89, 4.75], [3.588, 4.212, 7.889], [8.317, 10.932, 9.594], [7.303, 5.693, 4.76], [8.681, 0.285, 3.069], [1.185, 8.961, 5.321], [9.461, 4.296, 7.366], [10.957, 2.561, 1.21], [4.018, 5.754, 10.64], [2.694, 8.257, 8.669], [7.006, 8.868, 2.497], [2.313, 0.852, 6.815], [5.315, 8.126, 5.763], [0.495, 5.594, 10.113]], "O": [[8.163, 1.583, 10.272], [6.978, 7.085, 9.938], [8.478, 5.822, 8.072], [2.0, 9.685, 9.47], [4.506, 8.522, 7.518], [7.683, 1.502, 1.842], [11.151, 1.816, 10.744], [4.313, 2.962, 2.8], [2.568, 3.923, 4.526], [5.126, 5.232, 9.011], [6.457, 0.735, 8.35], [2.584, 1.146, 10.163], [4.83, 2.687, 9.09], [1.477, 2.774, 2.169], [9.303, 3.564, 1.164], [2.64, 4.749, 9.412], [7.695, 4.64, 10.783], [3.724, 7.781, 4.883], [4.085, 7.609, 10.016], [5.25, 1.021, 0.233], [1.338, 10.69, 0.837], [10.164, 6.353, 10.855], [8.961, 10.942, 7.795], [6.444, 7.876, 4.0], [10.98, 3.645, 3.953], [1.256, 5.71, 3.13], [5.435, 4.724, 4.284], [9.583, 2.447, 7.182], [2.548, 2.765, 7.492], [2.282, 6.162, 0.289], [8.961, 6.505, 4.617], [8.918, 9.647, 2.819], [6.311, 6.599, 6.216], [0.829, 6.989, 5.051], [7.961, 4.322, 5.716], [5.123, 3.356, 6.624], [6.989, 9.453, 8.684], [3.941, 0.381, 7.729], [9.969, 5.765, 2.469], [7.219, 5.325, 2.681], [7.443, 10.08, 11.079], [1.365, 7.024, 9.171], [3.892, 4.179, 0.654], [7.464, 3.601, 8.354], [0.623, 4.298, 0.409], [3.912, 0.055, 2.473], [5.436, 6.081, 0.764], [1.684, 9.091, 3.437], [3.21, 5.502, 6.616], [0.695, 1.698, 5.769], [5.995, 9.87, 6.004], [6.712, 10.761, 2.999], [10.183, 1.122, 2.161], [5.523, 8.892, 1.387], [1.915, 8.32, 6.989], [3.217, 1.653, 5.184], [0.762, 0.422, 7.949], [3.704, 5.699, 2.775], [9.033, 0.742, 4.812], [4.742, 10.152, 9.65], [6.189, 3.247, 1.268], [2.362, 10.461, 5.752], [10.542, 5.008, 6.085], [10.849, 9.891, 5.67], [7.926, 7.671, 1.359], [1.294, 0.747, 3.514], [10.816, 4.55, 8.811], [5.941, 1.77, 4.343], [10.034, 10.518, 10.164]], "Ti": [[7.104, 5.488, 9.195], [5.62, 10.215, 7.797], [7.789, 2.793, 0.415], [6.216, 2.498, 7.892], [1.31, 2.534, 4.251]], "Zr": [[5.57, 1.286, 2.239], [2.719, 6.002, 4.606], [6.021, 8.725, 10.563]]}}, "run_times": ["melt and quench on the learned potential PET-MAD-S 1.6, 6 runs (99 atoms): 8,394 to 10,618 s each on 4 vCPUs (AMD EPYC).", "r²SCAN+rVV10 relaxation in VASP, 6 runs (99 atoms): 456 to 1,196 s each on 16 vCPUs (AMD EPYC, Intel Xeon).", "r²SCAN response to a field in VASP, 4 runs (99 atoms): 1,679 to 3,039 s each on 16 vCPUs (AMD EPYC, Intel Xeon).", "r²SCAN+rVV10 force constants in VASP, 4 runs (99 atoms): 664 to 1,427 s each on 16 vCPUs (AMD EPYC, Intel Xeon).", "r²SCAN+rVV10 elastic constants in VASP, 5 runs (99 atoms): 1,043 to 1,799 s each on 16 vCPUs (AMD EPYC, Intel Xeon).", "HSE06 levels in VASP, 4 runs (99 atoms): 218 to 399 s each on 16 vCPUs (AMD EPYC, Intel Xeon).", "r²SCAN optical spectrum in VASP, 4 runs (99 atoms): 637 to 781 s each on 16 vCPUs (AMD EPYC, Intel Xeon).", "r²SCAN+rVV10 elastic constants in VASP, with no result: 981 s on 16 vCPUs (Intel Xeon)."]}